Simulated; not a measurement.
{"series": "recombinative desorption, as the reaction changes (crystal: Si; face: (001)-2×1; cover of the other sites: none; site: the two atoms of one dimer; a guest atom: with one P atom in the nearest like top site that isn't bonded to the site)", "what_changes": "the reaction", "about": "These values are gathered from the members' own records, and the series may have further members that aren't given here. A pair of members is compared in the methods that have both. The methods disagree on it if two put it in opposite orders, each by more than any stated margin, and it's otherwise too close to tell if one is within that margin. Signs are counted likewise. A percentage is null where the mean size is within the margin. Agreement between methods doesn't show that they're right.", "quantities": [{"quantity": "the largest rise on the whole way from the reactants to the products, any desorption included, in eV", "methods_and_checks": ["Plane-wave PAW DFT on slabs in the DFT code, with no zero-point terms. A learned potential proposed the structures, r²SCAN+rVV10 converged them, and any other method is a single point on those. This sort of step missed our check against measurements. Against 6 measured barriers to the desorption of H₂ from Si, Ge and diamond, and of HCl and HBr from Ge, with zero-point terms added and the lowest of our mechanisms for each, r²SCAN+rVV10 was off by 0.33 eV on average (15% of their mean size), and too high in 4. On the same structures the error was 0.34 eV (15%) in HSE06-D3(BJ), 0.43 eV (19%) in rev-vdW-DF2, 0.49 eV (21%) in RPBE. Of 8 differences over 0.3 eV between those cases, r²SCAN+rVV10 had the right sign in 8, and was off by 0.63 eV (39%) on average. Most of the references rest on desorption peaks with an assumed prefactor, and are uncertain by about 15%. The largest misses, on diamond, are each for one mechanism. RPBE has no dispersion term, so can put a state that dispersion binds, as it does a large adsorbed molecule, far too high. The methods' agreement is therefore also counted without it."], "members": [{"member": "Cl* + H* → HCl(g), at the two atoms of one dimer (Si–Cl and Si–H)", "note": "No saddle was found.", "r²SCAN+rVV10": 2.95, "HSE06-D3(BJ)": 2.88, "rev-vdW-DF2": 2.69, "RPBE": 2.38}, {"member": "H* + H* → H₂(g), at the two atoms of one dimer (Si–H and Si–H)", "r²SCAN+rVV10": 2.57, "HSE06-D3(BJ)": 2.53, "rev-vdW-DF2": 2.41, "RPBE": 2.43}], "agreement": {"margin": 0.03, "all methods but RPBE": {"on_each_member's_sign": {"agree": 2, "disagree": 0}, "on_each_pair's_order": {"agree": 1, "disagree": 0}}, "all methods": {"on_each_member's_sign": {"agree": 2, "disagree": 0}, "on_each_pair's_order": {"agree": 0, "disagree": 1}}, "HSE06-D3(BJ) against r²SCAN+rVV10": {"on_each_member's_sign": {"agree": 2, "disagree": 0}, "on_each_pair's_order": {"agree": 1, "disagree": 0}, "mean_difference": -0.055, "mean_absolute_difference_as_percent_of_the_mean_size": 2.0, "mean_absolute_difference_in_changes_between_members_as_percent_of_their_mean_size": 7.9}, "rev-vdW-DF2 against r²SCAN+rVV10": {"on_each_member's_sign": {"agree": 2, "disagree": 0}, "on_each_pair's_order": {"agree": 1, "disagree": 0}, "mean_difference": -0.21, "mean_absolute_difference_as_percent_of_the_mean_size": 7.6, "mean_absolute_difference_in_changes_between_members_as_percent_of_their_mean_size": 26.3}, "RPBE against r²SCAN+rVV10": {"on_each_member's_sign": {"agree": 2, "disagree": 0}, "on_each_pair's_order": {"agree": 0, "disagree": 1}, "mean_difference": -0.355, "mean_absolute_difference_as_percent_of_the_mean_size": 12.9, "mean_absolute_difference_in_changes_between_members_as_percent_of_their_mean_size": 113.2}}}, {"quantity": "the reaction energy, in eV", "methods_and_checks": ["Plane-wave PAW DFT on slabs in the DFT code, with no zero-point terms. A learned potential proposed the structures, r²SCAN+rVV10 converged them, and any other method is a single point on those. This sort of step missed our check against measurements. Against 6 measured barriers to the desorption of H₂ from Si, Ge and diamond, and of HCl and HBr from Ge, with zero-point terms added and the lowest of our mechanisms for each, r²SCAN+rVV10 was off by 0.33 eV on average (15% of their mean size), and too high in 4. On the same structures the error was 0.34 eV (15%) in HSE06-D3(BJ), 0.43 eV (19%) in rev-vdW-DF2, 0.49 eV (21%) in RPBE. Of 8 differences over 0.3 eV between those cases, r²SCAN+rVV10 had the right sign in 8, and was off by 0.63 eV (39%) on average. Most of the references rest on desorption peaks with an assumed prefactor, and are uncertain by about 15%. The largest misses, on diamond, are each for one mechanism. RPBE has no dispersion term, so can put a state that dispersion binds, as it does a large adsorbed molecule, far too high. The methods' agreement is therefore also counted without it."], "members": [{"member": "Cl* + H* → HCl(g), at the two atoms of one dimer (Si–Cl and Si–H)", "r²SCAN+rVV10": 2.95, "HSE06-D3(BJ)": 2.88, "rev-vdW-DF2": 2.69, "RPBE": 2.38}, {"member": "H* + H* → H₂(g), at the two atoms of one dimer (Si–H and Si–H)", "r²SCAN+rVV10": 2.13, "HSE06-D3(BJ)": 2.1, "rev-vdW-DF2": 1.87, "RPBE": 1.74}], "agreement": {"margin": 0.03, "all methods but RPBE": {"on_each_member's_sign": {"agree": 2, "disagree": 0}, "on_each_pair's_order": {"agree": 1, "disagree": 0}}, "all methods": {"on_each_member's_sign": {"agree": 2, "disagree": 0}, "on_each_pair's_order": {"agree": 1, "disagree": 0}}, "HSE06-D3(BJ) against r²SCAN+rVV10": {"on_each_member's_sign": {"agree": 2, "disagree": 0}, "on_each_pair's_order": {"agree": 1, "disagree": 0}, "mean_difference": -0.05, "mean_absolute_difference_as_percent_of_the_mean_size": 2.0, "mean_absolute_difference_in_changes_between_members_as_percent_of_their_mean_size": 4.9}, "rev-vdW-DF2 against r²SCAN+rVV10": {"on_each_member's_sign": {"agree": 2, "disagree": 0}, "on_each_pair's_order": {"agree": 1, "disagree": 0}, "mean_difference": -0.26, "mean_absolute_difference_as_percent_of_the_mean_size": 10.2, "mean_absolute_difference_in_changes_between_members_as_percent_of_their_mean_size": 0.0}, "RPBE against r²SCAN+rVV10": {"on_each_member's_sign": {"agree": 2, "disagree": 0}, "on_each_pair's_order": {"agree": 1, "disagree": 0}, "mean_difference": -0.48, "mean_absolute_difference_as_percent_of_the_mean_size": 18.9, "mean_absolute_difference_in_changes_between_members_as_percent_of_their_mean_size": 22.0}}}]}